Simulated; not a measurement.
{"material": "amorphous Sc₀.₆Si₀.₄O₁.₇ on GaN", "family": "amorphous insulators on GaN and silicon carbide", "design": {"channel": "GaN", "host": "Sc", "guest": "Si", "share": 0.4, "nitrogen": 0}, "what": "one cell of amorphous Sc₀.₆Si₀.₄O₁.₇", "formula": "Sc24O68Si16", "method": "Quenched from the melt with the learned potential PET-MAD, which also gave the vibrations, and relaxed with its cell in r²SCAN (our DFT code). The gap with vibrations is from one snapshot, so its difference from the gap at rest is noisy. A gap is at Γ. It passes over one filled level for every 20 anions, and up to as many empty ones that are spread over fewer than ten atoms. The optical permittivity is from r²SCAN in VASP.", "check_against_measurements": {"summary": "Barriers for holes were compared with 18 photoemission values from three groups, mostly of simple oxides on GaN. A change of insulator within one group's values was 0.63 eV off, against 1.03 eV for predicting no change, but among the metal oxides alone it was hardly better than predicting no change. Barriers for electrons failed the same check (1.6 eV off, no better than no change), and oxynitrides, the interface's own dipole and the other properties are unchecked.", "properties": {"barrier for holes": {"bar": "missed, with an error in a change of 0.63 eV, where 0.5 was allowed and predicting no change gives 1.03", "least_change_taken_as_resolved": "0.65 eV"}}, "failed": {"barrier for electrons": "an error in a change of 1.63 eV, against a bar of 0.50 and 1.60 for predicting no change"}}, "known_limit": "Against 12 measured cases on GaN and SiC, ten of this method's conduction edges were within about 0.8 eV, as often high as low. MgO's was about 3 eV too low, and that of an oxide of Al and Ti 1.5 eV too high. So a change in the barrier for electrons between insulators was no better than predicting none.", "caveats": ["By our own rule, a cell is partly crystallised if its cations' strongest Bragg peak is over half a perfect crystal's. Glassy ones have 0.15 to 0.4 of it, and some lie between.", "The hybrid's gaps of these glasses can miss those of real films by about 2 eV either way. Silica's is 9.9 eV against a measured 8.9 (Afanas'ev and Stesmans, 2000), and MgO's barriers on GaN are 2.3 eV for holes and 0.1 for electrons, against a measured 1.2 and 2.8 (Supardan and colleagues, 2019)."], "quench_ps": 14.1, "partly_crystallised": false, "density_g_cm3": 3.055, "optical_permittivity_zz": 3.205, "gap_ev": {"r2scan": 4.493, "hse06": 5.813, "dielectric_dependent_pbe0": 7.201, "dielectric_dependent_pbe0_with_vibrations": 6.811}, "cations": {"Sc": {"anions_around": 5.708, "median_bond_angstrom": 2.123}, "Si": {"anions_around": 4.0, "median_bond_angstrom": 1.626}}, "largest_force_left_ev_angstrom": 0.037, "structure_from_learned_potential": {"lattice_angstrom": [[11.322, 0.0, 0.0], [0.0, 11.322, 0.0], [0.0, 0.0, 11.322]], "sites_fractional": [["O", 0.8242, 0.8678, 0.5042], ["Sc", 0.479, 0.3836, 0.65], ["O", 0.1007, 0.1182, 0.8639], ["O", 0.4958, 0.9027, 0.7218], ["Sc", 0.5576, 0.4975, 0.3383], ["Sc", 0.8952, 0.3969, 0.3915], ["O", 0.5164, 0.2409, 0.7464], ["O", 0.1085, 0.0474, 0.5318], ["Sc", 0.7076, 0.6626, 0.8324], ["O", 0.5454, 0.7852, 0.0678], ["O", 0.87, 0.4424, 0.0517], ["Si", 0.2091, 0.1985, 0.9125], ["Sc", 0.71, 0.8872, 0.6781], ["O", 0.4167, 0.0992, 0.1245], ["O", 0.7233, 0.3714, 0.3521], ["O", 0.1772, 0.6836, 0.3726], ["Sc", 0.2466, 0.4775, 0.9317], ["Sc", 0.0291, 0.0566, 0.0316], ["O", 0.6875, 0.7127, 0.6508], ["O", 0.5364, 0.3528, 0.4736], ["O", 0.7326, 0.5036, 0.6782], ["O", 0.9911, 0.0762, 0.2065], ["O", 0.185, 0.4539, 0.3184], ["O", 0.5398, 0.0652, 0.9285], ["O", 0.5985, 0.8483, 0.2974], ["Sc", 0.5254, 0.8519, 0.8907], ["Si", 0.3927, 0.6227, 0.8133], ["O", 0.214, 0.3178, 0.8353], ["O", 0.3671, 0.7944, 0.5388], ["O", 0.3518, 0.147, 0.8994], ["O", 0.4014, 0.0089, 0.5223], ["O", 0.417, 0.4803, 0.8333], ["O", 0.1539, 0.5473, 0.5392], ["Sc", 0.5068, 0.4584, 0.0504], ["Si", 0.644, 0.2726, 0.4225], ["Si", 0.9498, 0.8192, 0.8574], ["O", 0.0709, 0.2558, 0.6454], ["O", 0.6486, 0.5848, 0.9857], ["O", 0.4335, 0.6206, 0.3717], ["O", 0.1688, 0.9574, 0.0746], ["Si", 0.4084, 0.0432, 0.9953], ["O", 0.9053, 0.0985, 0.5915], ["Sc", 0.7087, 0.7813, 0.4109], ["Si", 0.875, 0.3076, 0.0939], ["O", 0.1109, 0.4357, 0.034], ["O", 0.1921, 0.2014, 0.0538], ["O", 0.9379, 0.2218, 0.9948], ["O", 0.0637, 0.6751, 0.033], ["Si", 0.8828, 0.4911, 0.6737], ["Sc", 0.2347, 0.9193, 0.4957], ["O", 0.7276, 0.2291, 0.5289], ["Si", 0.6548, 0.5909, 0.5882], ["Sc", 0.5857, 0.2192, 0.156], ["Sc", 0.9701, 0.9142, 0.5807], ["O", 0.9222, 0.429, 0.7994], ["O", 0.9778, 0.5443, 0.3693], ["Sc", 0.2018, 0.7868, 0.9987], ["Si", 0.1531, 0.7836, 0.2712], ["O", 0.6845, 0.6006, 0.4478], ["Sc", 0.9236, 0.7603, 0.0993], ["O", 0.9676, 0.3067, 0.2176], ["O", 0.5561, 0.6002, 0.1861], ["Si", 0.4618, 0.8928, 0.5865], ["Si", 0.6396, 0.6787, 0.0963], ["O", 0.3897, 0.9356, 0.2839], ["O", 0.5326, 0.3728, 0.2049], ["O", 0.8127, 0.2228, 0.7564], ["Si", 0.0285, 0.163, 0.5473], ["Sc", 0.1997, 0.3632, 0.1679], ["O", 0.5173, 0.6887, 0.8219], ["O", 0.9091, 0.4084, 0.5624], ["Sc", 0.2513, 0.0351, 0.2086], ["O", 0.0897, 0.7927, 0.8314], ["O", 0.6939, 0.8335, 0.853], ["O", 0.5886, 0.8808, 0.5159], ["Sc", 0.3468, 0.6074, 0.5265], ["Sc", 0.5227, 0.9928, 0.3744], ["Si", 0.7751, 0.1539, 0.6402], ["Sc", 0.1135, 0.6745, 0.6894], ["Sc", 0.9866, 0.5304, 0.9501], ["Sc", 0.9649, 0.2535, 0.8187], ["O", 0.131, 0.5281, 0.7988], ["O", 0.3116, 0.6574, 0.93], ["O", 0.8956, 0.8827, 0.7397], ["O", 0.9414, 0.9025, 0.9775], ["Sc", 0.444, 0.7632, 0.2363], ["O", 0.6848, 0.0531, 0.6675], ["O", 0.3246, 0.4125, 0.596], ["Si", 0.0343, 0.1885, 0.278], ["O", 0.1777, 0.1945, 0.278], ["O", 0.9422, 0.6199, 0.6673], ["O", 0.7634, 0.7153, 0.1546], ["O", 0.9934, 0.2215, 0.4169], ["Sc", 0.1711, 0.4056, 0.6693], ["O", 0.3661, 0.9137, 0.9652], ["O", 0.309, 0.651, 0.7008], ["O", 0.1146, 0.8173, 0.5773], ["O", 0.8797, 0.6949, 0.8988], ["Si", 0.1171, 0.5526, 0.3954], ["O", 0.5377, 0.2881, 0.9817], ["O", 0.5176, 0.555, 0.6028], ["Si", 0.5034, 0.1992, 0.8763], ["O", 0.5972, 0.161, 0.3396], ["O", 0.3385, 0.4334, 0.079], ["O", 0.752, 0.2458, 0.1298], ["O", 0.1742, 0.9145, 0.3316], ["O", 0.0161, 0.7857, 0.2377], ["O", 0.2598, 0.7586, 0.1745]]}, "structure_after_r2scan": {"lattice_angstrom": [[11.212, -0.468, -0.457], [-0.468, 11.302, 0.057], [-0.457, 0.057, 11.261]], "sites_fractional": [["O", 0.8489, 0.8408, 0.4194], ["Sc", 0.4904, 0.3815, 0.6381], ["O", 0.0729, 0.1351, 0.8507], ["O", 0.5145, 0.9482, 0.7273], ["Sc", 0.5397, 0.4969, 0.3414], ["Sc", 0.9096, 0.3959, 0.3758], ["O", 0.4785, 0.2488, 0.7567], ["O", 0.0785, 0.0408, 0.5307], ["Sc", 0.6825, 0.6881, 0.8429], ["O", 0.5746, 0.7993, 0.0801], ["O", 0.8473, 0.4172, 0.0254], ["Si", 0.1928, 0.2107, 0.9089], ["Sc", 0.7016, 0.9149, 0.7], ["O", 0.3982, 0.0872, 0.1437], ["O", 0.7351, 0.3529, 0.3544], ["O", 0.1731, 0.7041, 0.3648], ["Sc", 0.2313, 0.4861, 0.9425], ["Sc", 0.0336, 0.0622, 0.0431], ["O", 0.7046, 0.7212, 0.6634], ["O", 0.5367, 0.3544, 0.4667], ["O", 0.7255, 0.4863, 0.6647], ["O", 0.9829, 0.0684, 0.2073], ["O", 0.1117, 0.4657, 0.3196], ["O", 0.5408, 0.084, 0.9391], ["O", 0.6425, 0.7665, 0.3197], ["Sc", 0.5353, 0.9022, 0.9139], ["Si", 0.3856, 0.6405, 0.8342], ["O", 0.2279, 0.3296, 0.8377], ["O", 0.3577, 0.8112, 0.5653], ["O", 0.3215, 0.1338, 0.913], ["O", 0.3912, 0.0264, 0.5199], ["O", 0.4135, 0.5061, 0.8758], ["O", 0.1493, 0.564, 0.5367], ["Sc", 0.4881, 0.4609, 0.0531], ["Si", 0.6352, 0.2703, 0.4192], ["Si", 0.9498, 0.8205, 0.8466], ["O", 0.145, 0.2691, 0.5885], ["O", 0.6398, 0.5927, 0.9895], ["O", 0.4242, 0.6167, 0.3748], ["O", 0.1879, 0.978, 0.0429], ["Si", 0.3254, 0.0259, 0.0266], ["O", 0.932, 0.1807, 0.6274], ["Sc", 0.7998, 0.6906, 0.3503], ["Si", 0.851, 0.2873, 0.0833], ["O", 0.0878, 0.4288, 0.0251], ["O", 0.169, 0.2152, 0.0476], ["O", 0.9042, 0.1928, 0.9937], ["O", 0.0606, 0.6618, 0.0308], ["Si", 0.8733, 0.4701, 0.6629], ["Sc", 0.2198, 0.9234, 0.5147], ["O", 0.6987, 0.2176, 0.542], ["Si", 0.6657, 0.5991, 0.5921], ["Sc", 0.5601, 0.2151, 0.1496], ["Sc", 0.9485, 0.9009, 0.5591], ["O", 0.9003, 0.3858, 0.7816], ["O", 0.9481, 0.5859, 0.3764], ["Sc", 0.1998, 0.7889, 0.9981], ["Si", 0.1845, 0.8106, 0.2652], ["O", 0.6903, 0.5842, 0.4537], ["Sc", 0.9367, 0.7541, 0.0834], ["O", 0.9522, 0.2976, 0.2056], ["O", 0.5518, 0.5985, 0.1846], ["Si", 0.4616, 0.9203, 0.5915], ["Si", 0.6438, 0.6802, 0.1036], ["O", 0.496, 0.9208, 0.3105], ["O", 0.5258, 0.3707, 0.2116], ["O", 0.7641, 0.1052, 0.7424], ["Si", 0.0428, 0.1764, 0.5394], ["Sc", 0.1738, 0.3724, 0.1748], ["O", 0.5025, 0.73, 0.8316], ["O", 0.9118, 0.4047, 0.5478], ["Sc", 0.4005, 0.0466, 0.3293], ["O", 0.0874, 0.792, 0.828], ["O", 0.6996, 0.86, 0.8668], ["O", 0.5866, 0.8925, 0.5389], ["Sc", 0.3556, 0.6168, 0.5395], ["Sc", 0.6711, 0.9185, 0.3922], ["Si", 0.7901, 0.1324, 0.6053], ["Sc", 0.1072, 0.6701, 0.6919], ["Sc", 0.9685, 0.5144, 0.9319], ["Sc", 0.913, 0.2112, 0.8197], ["O", 0.1116, 0.5218, 0.801], ["O", 0.297, 0.6692, 0.937], ["O", 0.8932, 0.8847, 0.7278], ["O", 0.9556, 0.9009, 0.9688], ["Sc", 0.4675, 0.7523, 0.2478], ["O", 0.7897, 0.0089, 0.537], ["O", 0.3377, 0.435, 0.5911], ["Si", 0.0253, 0.1877, 0.276], ["O", 0.165, 0.227, 0.286], ["O", 0.9341, 0.604, 0.671], ["O", 0.7834, 0.6942, 0.1621], ["O", 0.9736, 0.2097, 0.4086], ["Sc", 0.1885, 0.4176, 0.6704], ["O", 0.3665, 0.9071, 0.9697], ["O", 0.2995, 0.6369, 0.7111], ["O", 0.0932, 0.8123, 0.5738], ["O", 0.8697, 0.6986, 0.8918], ["Si", 0.0953, 0.5811, 0.3971], ["O", 0.4978, 0.2947, 0.9897], ["O", 0.5252, 0.5671, 0.6122], ["Si", 0.4726, 0.1946, 0.8868], ["O", 0.5684, 0.16, 0.3391], ["O", 0.3192, 0.4507, 0.1021], ["O", 0.7288, 0.226, 0.1267], ["O", 0.2372, 0.931, 0.3395], ["O", 0.0539, 0.8263, 0.2029], ["O", 0.2846, 0.7787, 0.1771]]}, "run_times": ["r²SCAN and HSE06 on the channel's crystal in our DFT code (4 atoms): 11 s on 16 vCPUs (Intel Xeon).", "melt, quench and vibrations of the glass with PET-MAD, 6 runs (108 atoms): 976 to 2,361 s each on 4 vCPUs (AMD EPYC, Intel Xeon).", "r²SCAN relaxation of the glass in our DFT code, 6 runs (108 atoms): 105 to 557 s each on 16 vCPUs (AMD EPYC, Intel Xeon).", "levels of the glass in our DFT code, once with HSE06 and twice with dielectric-dependent PBE0, 6 runs (108 atoms): 223 to 431 s each on 16 vCPUs (AMD EPYC).", "melt and quench of the insulator on the channel with PET-MAD, 10 runs (293 atoms): 768 to 1,494 s each on 16 vCPUs (AMD EPYC, Intel Xeon).", "r²SCAN relaxation of the stack in our DFT code, 10 runs (383 atoms): 377 to 1,167 s each on 16 vCPUs (AMD EPYC, Intel Xeon)."]}